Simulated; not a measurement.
{"formula": "CsTlW2O8", "space_group": "P-3m1", "property": "orbital make-up of the electronic states", "method": {"name": "r²SCAN, with Löwdin's projections of the states", "program": "our DFT code", "known_error": "In our tests on 61 crystals, our DFT code and VASP agreed within 0.05 eV on a centre and 1 point on a share nine times in ten, but another choice of orbitals often changes a share by 10 to 60% of itself, and typically moves a centre by 0.1 eV, or by 0.3 for an early metal's d and 0.7 for a metal's p."}, "notes": ["Our DFT code projects the states on free atoms' orbitals, made orthogonal by Löwdin's method, and our own script averages over energy, so counts and shares are approximate.", "A shell's centre is the mean energy of the middle 80% of its filled states, over all its element's atoms, and its marks are the means around their 10% and 90% points. Its count includes its share of the bonds, so a formally empty shell has one too.", "What a shell has below the lowest energy that is counted, as in the 2s bands of N, O and F, is left out, so its count can be short.", "Energies are from the valence-band top, and states are counted down to −12 eV, or −17 for Cs 5p and Tl 6s. A shell may have gaps between its marks, so its centre is a mean and needn't be a level. Weight in a distant band can pull a mark far out, and the centre too.", "The shares of the highest filled and the lowest empty state are means over any states that are degenerate with them. Those within 0.3 eV can differ, since a flatter band nearby can outweigh that state.", "The rest of the states lies in shells that aren't named, such as most elements' outer s, or in no orbital, as between the atoms. Most metals' empty p shells aren't projected on, so their neighbours' counts and shares take in part of that weight.", "The empty d shell of Cs isn't projected on, so the other atoms' shares take in part of that weight.", "These states are calculated without spin–orbit coupling, which would split Cs 5p, Tl 6p and W 5d.", "The remaining notes are on the crystal's structure and ground state.", "In a wide-gap oxide of Ti, V, Nb, Ta, Mo or W, the gap in r²SCAN is typically 0 to 15% below the measured edge of absorption, by our tests."], "values": {"filled_shells": {"Cs 5p": {"electrons_per_atom": 6.0, "centre_eV": -5.28, "lower_mark_eV": -5.4, "upper_mark_eV": -4.3}, "Tl 6s": {"electrons_per_atom": 0.6, "centre_eV": -5.83, "lower_mark_eV": -5.9, "upper_mark_eV": -4.1}, "Tl 6p": {"electrons_per_atom": 0.6, "centre_eV": -3.58, "lower_mark_eV": -4.4, "upper_mark_eV": -1.1}, "W 5d": {"electrons_per_atom": 3.2, "centre_eV": -3.05, "lower_mark_eV": -4.5, "upper_mark_eV": -2.4}, "O 2p": {"electrons_per_atom": 4.8, "centre_eV": -1.59, "lower_mark_eV": -4.1, "upper_mark_eV": -0.2}}, "shares_within_0.3_eV_of_the_valence_band_top_percent": {"O 2p": 98, "the rest": 2}, "shares_within_0.3_eV_of_the_conduction_band_bottom_percent": {"Tl 6s": 42, "W 5d": 20, "O 2p": 18, "Tl 6p": 1, "the rest": 19}, "shares_of_the_highest_filled_state_percent": {"O 2p": 99, "the rest": 1}, "shares_of_the_lowest_empty_state_percent": {"Tl 6s": 47, "O 2p": 14, "W 5d": 13, "the rest": 27}}, "structure": {"cell": {"a": 5.98, "c": 8.172}, "sites": [["Cs", "1a", 0, 0, 0], ["Tl", "1b", 0, 0, 0.5], ["W", "2d", "1/3", "2/3", 0.2678], ["O", "2d", "1/3", "2/3", 0.0553], ["O", "6i", 0.1689, 0.8311, 0.3345]], "relaxed_in": "r²SCAN", "starting_structure": "a calculated one from the Open Quantum Materials Database"}, "ground_state": {"method": "r²SCAN", "program": "our DFT code", "energy_above_hull_meV_per_atom": 66, "magnetic_order": "none"}, "notes_on_the_results": {"notes": ["The highest energy at which Cs 5p holds most of the states is −5.18 eV, and the next band begins 0.95 eV above that."]}, "run_times": {"this_property": ["Our DFT code, r²SCAN single point with density of states (12 atoms, 75 k-points, 847-point k-mesh for the density of states): 10 s on 16 vCPUs (Intel Xeon)."]}}